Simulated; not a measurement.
{"formula": "ScVO4", "space_group": "I4_1/a", "property": "surface energy and band edges", "of": {"face": "(0 0 1)", "termination": "2 O, with ScV at 0.87 Å beneath it as cut"}, "method": {"name": "r²SCAN on a slab, with HSE06 for the band edges that are marked so", "program": "dft", "known_error": "In our tests on ten faces, ionisation energies were on average 0.4 eV off in HSE06 and 0.8 in r²SCAN, and up to 1.1 and 1.7 too low (MgO), and seven faces' affinities 0.3 and 0.4 eV off on average, and up to 0.9 and 1.2; the surface energy is untested."}, "notes": ["The cut breaks 17.0 Sc–O (2.27 Å) bonds per nm², for the two new faces together.", "The slab is bare and stoichiometric. A learned potential (PET-OMat) chose its cut and starting positions, from which r²SCAN relaxed it, with its middle held. A reconstruction may have been missed.", "The remaining notes are on the crystal's structure and ground state.", "In our tests on thirteen oxides of pentavalent V, the gap in r²SCAN was from 13% narrower than the measured one to 30% wider, and more often wider."], "structure": {"origin_choice": 2, "cell": {"a": 4.851, "c": 10.622}, "sites": [["Sc", "4a", 0, 0.25, 0.125], ["V", "4b", 0, 0.25, 0.625], ["O", "16f", 0.1618, 0.0111, 0.2929]], "relaxed_in": "r²SCAN", "starting_structure": "a calculated one from the Open Quantum Materials Database", "slab": {"atoms": 36, "thickness_A": 15.9, "surface_cell": {"a": 4.85, "b": 4.85, "gamma": 90.0}}}, "values": {"surface_energy_J_per_m2": 0.7, "ionisation_energy_eV": 8.06, "electron_affinity_eV": 5.28, "ionisation_energy_hse06_eV": 8.8, "electron_affinity_hse06_eV": 4.82, "gap_at_face_eV": 2.77, "tensile_surface_stress_averaged_over_directions_N_per_m": 2.3, "outer_atoms_move_out_from_slab_middle_A": {"O": 0.01}}, "ground_state": {"method": "r²SCAN", "program": "dft", "energy_above_hull_meV_per_atom": 24, "magnetic_order": "none"}, "notes_on_the_results": {"notes": ["The remaining notes are on the crystal's structure and ground state.", "The crystal lies 24 meV per atom above another structure of this formula, a measured one (COD 4501809) in space group I4_1/amd."]}, "run_times": {"this_property": ["The learned potential PET-OMat, first guess at the structure, which DFT may not use (12 atoms): 10 s on 4 vCPUs (AMD EPYC).", "The learned potential PET-OMat, screening and relaxations of candidate slabs, 3 runs (at most 128 atoms): from 1.8 min (1 face) to 8.9 min (12 faces) on 16 vCPUs, summing to 14 min.", "r²SCAN relaxation in a fixed cell, 8 runs (cell with vacuum): from 34 s (24 atoms, 16 k-points, 7 steps) to 3.5 min (72 atoms, 9 k-points, 7 steps) on 16 vCPUs, summing to 13 min.", "r²SCAN single point, 8 runs: from 5 s (12 atoms, 5×5×5 k-mesh) to 2.1 min (48 atoms, 4 k-points, cell with vacuum) on 4 vCPUs (Intel Xeon), summing to 4.4 min.", "r²SCAN single point, 7 runs (cell with vacuum): from 12 s (36 atoms, 25 k-points) to 63 s (60 atoms, 20 k-points) on 16 vCPUs, summing to 3.6 min.", "r²SCAN single point with band energies, 4 runs (cell with vacuum): from 27 s (36 atoms, 25 k-points, bands at 38 k-points) to 90 s (60 atoms, 20 k-points, bands at 29 k-points) on 16 vCPUs (AMD EPYC), summing to 4.7 min.", "r²SCAN single point with band energies (12 atoms, 75 k-points, bands at 1 k-point): 5 s on 4 vCPUs (Intel Xeon).", "HSE06 single point with band energies (12 atoms, 75 k-points, bands at 1 k-point): 14 s on 16 vCPUs (AMD EPYC).", "HSE06 single point, 4 runs (cell with vacuum): from 1.9 min (36 atoms, 6 k-points) to 5.9 min (48 atoms, 4 k-points) on 16 vCPUs, summing to 15 min.", "Together these used 14 vCPU-hours.", "These runs were for 4 cuts of its faces together."]}}